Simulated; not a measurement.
{"formula": "Sr2NdSbO6", "space_group": "P2_1/c", "property": "dielectric response", "method": {"name": "r²SCAN perturbation theory, at 0 K", "program": "our DFT code", "known_error": "In our tests against measurements, in r²SCAN, electronic permittivities of main-group and closed-shell compounds were typically 4% too high (65 crystals), and static ones under 20 were 4% off (85, mostly measured at room temperature); in oxides with 4f in the core, three electronic ones were within 7% and four static ones under 30 were 1 to 22% off."}, "notes": ["The indices and the reflectance, at normal incidence, hold well below the gap and above the vibrations, and the polarisability is by Clausius and Mossotti's relation. A single permittivity is a mean over directions, and the single index and the reflectance follow from the mean electronic permittivity. The principal indices are listed lowest first, and the birefringence is their spread.", "Tensors have x along a and y in the plane of a and b, and a Born tensor is that of the atom at its site's listed position, with a row for each direction of the field. An element's sites are numbered in the structure's order.", "The listed frequencies are harmonic, at Γ and transverse, with each degenerate set given once. Stability away from Γ wasn't calculated.", "The values leave out spin–orbit coupling.", "The remaining notes are on the crystal's structure and ground state.", "Nd is calculated as trivalent, with its 4f electrons held in the core, so their moment and levels are left out. Its PAW file is pslibrary's, regenerated with an added f projector that was set by agreement with VASP.", "The gap in r²SCAN is usually too narrow, but the 4f levels that are left out, above all Pr's and Tb's, can really lie inside a wide gap, and make the real one narrower still.", "The ground state's values with spin–orbit coupling are our DFT code's without it, plus the changes that VASP finds in r²SCAN, since our DFT code can't add it with our PAW files that hold 4f electrons in the core."], "caution": "The crystal's structure or ground state is in some doubt; see the notes after the results.", "structure": {"cell": {"a": 5.883, "b": 6, "c": 10.21, "beta": 124.8}, "sites": [["Sr", "4e", 0.2612, 0.0418, 0.75], ["Nd", "2a", 0, 0, 0], ["Sb", "2d", 0.5, 0, 0.5], ["O", "4e", 0.1817, 0.0314, 0.2716], ["O", "4e", 0.2735, 0.6894, 0.045], ["O", "4e", 0.3669, 0.2281, 0.0513]], "relaxed_in": "r²SCAN", "starting_structure": "a calculated one from the Open Quantum Materials Database"}, "values": {"static_permittivity": 17.3, "electronic_permittivity": 3.78, "ionic_permittivity": 13.5, "refractive_index": 1.94, "principal_refractive_indices": [1.936, 1.948, 1.949], "birefringence": 0.013, "reflectance_below_the_gap": 0.103, "electronic_polarisability_Å3_per_formula_unit": 17.0, "static_permittivity_tensor": [[16.0, 0, 0.4], [0, 16.6, 0], [0.4, 0, 19.3]], "electronic_permittivity_tensor": [[3.8, 0, 0.01], [0, 3.8, 0], [0.01, 0, 3.75]], "born_charges_e": [{"site": "Sr", "mean": 2.45, "tensor": [[2.5, -0.11, -0.01], [-0.13, 2.46, 0.02], [-0.01, 0, 2.39]]}, {"site": "Nd", "mean": 4.27, "tensor": [[4.26, -0.25, 0.38], [0.11, 4.29, 0.1], [-0.22, 0.17, 4.25]]}, {"site": "Sb", "mean": 4.94, "tensor": [[4.9, -0.23, -0.36], [0.14, 4.99, -0.04], [0.26, -0.15, 4.94]]}, {"site": "O1", "mean": -2.36, "tensor": [[-1.98, -0.06, -0.08], [-0.13, -1.79, 0.02], [-0.05, 0, -3.29]]}, {"site": "O2", "mean": -2.36, "tensor": [[-2.6, 0.73, 0.03], [0.72, -2.63, 0.08], [0.01, 0.02, -1.84]]}, {"site": "O3", "mean": -2.34, "tensor": [[-2.5, -0.69, 0.06], [-0.73, -2.68, 0.08], [0.03, 0.13, -1.85]]}], "infrared_active_frequencies_cm-1": [83, 88, 97, 107, 120, 125, 130, 145, 148, 171, 181, 182, 195, 203, 204, 244, 256, 269, 270, 300, 324, 329, 344, 354, 374, 381, 448, 569, 570, 575, 580, 590, 592], "permittivity_that_each_adds": [0.0, 0.28, 0.32, 1.36, 0.21, 0.0, 1.01, 0.81, 0.74, 0.74, 1.66, 1.37, 0.79, 0.0, 0.24, 0.02, 0.02, 0.1, 0.04, 0.23, 0.06, 0.82, 0.8, 0.89, 0.05, 0.01, 0.01, 0.09, 0.13, 0.14, 0.28, 0.08, 0.24], "other_optical_frequencies_cm-1": [106, 112, 113, 121, 138, 144, 156, 177, 178, 203, 252, 261, 345, 367, 394, 400, 402, 433, 545, 553, 556, 668, 709, 718], "highest_polar_longitudinal_frequency_cm-1": 693}, "measured": ["Measured on Sr2NdSbO6 (tetragonal): static permittivity 11 (at 1 MHz)."], "ground_state": {"method": "r²SCAN", "program": "our DFT code", "energy_above_hull_meV_per_atom": 0, "magnetic_order_without_4f_moments": "none"}, "notes_on_the_results": {"notes": ["Of the 13.5 that the ions add to the mean permittivity, 1.66 comes from the vibration at 181 cm⁻¹ (kinetic energy 50% Nd, 29% O and 20% Sb), 1.37 from that at 182 cm⁻¹ (62% Nd, 23% O and 10% Sb) and 1.36 from that at 107 cm⁻¹ (42% Sr, 30% Sb and 27% O). The lowest vibration that adds 0.1 or more is at 88 cm⁻¹ (52% Nd and 31% Sr), and adds 0.28. The polar vibrations' mean frequency, weighted by what each adds and taken over inverse squares, is 163 cm⁻¹.", "The lowest optical vibration's kinetic energy is 37% Nd, 37% Sr, 13% O and 13% Sb, and the highest one's 100% O.", "The structure's symmetry forbids piezoelectricity.", "The remaining notes are on the crystal's structure and ground state.", "Learned potentials relaxed some other structures of this formula and put them higher, and DFT didn't calculate them, so one may still be lower."]}, "run_times": {"this_property": ["Our DFT code, r²SCAN DFPT Γ-point phonons, permittivity and Born charges with their ground state (20 atoms, 36 k-points, 144-point k-mesh for the field's response in a reduced basis): 10 min on 16 vCPUs (AMD EPYC)."]}}